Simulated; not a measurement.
{"material": "amorphous Tb₀.₆Si₀.₄O₁.₇ on GaN", "family": "amorphous insulators on GaN and silicon carbide", "design": {"channel": "GaN", "host": "Tb", "guest": "Si", "share": 0.4, "nitrogen": 0}, "what": "one periodic stack of amorphous Tb₀.₆Si₀.₄O₁.₇ and GaN(0001), with two interfaces", "formula": "Ga120Tb24H18N120O77Si16", "method": "Quenched from the melt with the learned potential PET-MAD, and partly relaxed in r²SCAN (our DFT code) with the channel's inner planes held. The barriers use this stack's line-up, HSE06 edges for the channel, and dielectric-dependent PBE0 edges for the vibrating glass. The channel is two mirrored halves, whose backs are capped with hydrogen and face each other across a gap.", "check_against_measurements": {"summary": "Barriers for holes were compared with 18 photoemission values from three groups, mostly of simple oxides on GaN. A change of insulator within one group's values was 0.63 eV off, against 1.03 eV for predicting no change, but among the metal oxides alone it was hardly better than predicting no change. Barriers for electrons failed the same check (1.6 eV off, no better than no change), and oxynitrides, the interface's own dipole and the other properties are unchecked.", "properties": {"barrier for holes": {"bar": "missed, with an error in a change of 0.63 eV, where 0.5 was allowed and predicting no change gives 1.03", "least_change_taken_as_resolved": "0.65 eV"}}, "failed": {"barrier for electrons": "an error in a change of 1.63 eV, against a bar of 0.50 and 1.60 for predicting no change"}}, "known_limit": "Against 12 measured cases on GaN and SiC, ten of this method's conduction edges were within about 0.8 eV, as often high as low. MgO's was about 3 eV too low, and that of an oxide of Al and Ti 1.5 eV too high. So a change in the barrier for electrons between insulators was no better than predicting none. Where our DFT code holds a lanthanide's 4f shell in the core, it uses pslibrary's PAW files with an added f projector. That projector was set by agreement with VASP, so a repeat in VASP isn't wholly independent.", "caveats": ["The learned potential treated Tb as Y. DFT has Tb with its 4f shell in the core, so the edges leave out any 4f levels.", "By our own rule, a cell is partly crystallised if its cations' strongest Bragg peak is over half a perfect crystal's. Glassy ones have 0.15 to 0.4 of it, and some lie between.", "The hybrid's gaps of these glasses can miss those of real films by about 2 eV either way. Silica's is 9.9 eV against a measured 8.9 (Afanas'ev and Stesmans, 2000), and MgO's barriers on GaN are 2.3 eV for holes and 0.1 for electrons, against a measured 1.2 and 2.8 (Supardan and colleagues, 2019)."], "quench_ps": 13.8, "partly_crystallised": false, "strongest_bragg_peak_of_the_cations": 0.3, "barriers_ev": {"electrons": 2.762, "holes": 0.699}, "r2scan_gap_at_one_k_point_ev": 2.037, "largest_force_left_ev_angstrom": 0.32, "structure_from_learned_potential": {"lattice_angstrom": [[9.567, 5.524, 0.0], [-9.567, 5.524, 0.0], [0.0, 0.0, 45.666]], "sites_fractional": [["Ga", 0.9934, 0.4958, 0.6101], ["Ga", 0.1572, 0.8225, 0.6151], ["Ga", 0.998, 0.9944, 0.613], ["Ga", 0.1656, 0.3338, 0.6128], ["Ga", 0.3253, 0.6641, 0.6108], ["Ga", 0.3295, 0.1698, 0.6178], ["Ga", 0.5023, 0.5074, 0.6177], ["Ga", 0.6691, 0.8337, 0.6123], ["Ga", 0.4995, 0.9991, 0.6152], ["Ga", 0.6611, 0.3285, 0.6159], ["Ga", 0.8318, 0.6662, 0.6159], ["Ga", 0.8317, 0.1601, 0.6115], ["N", 0.159, 0.663, 0.598], ["N", 0.3285, 0.9984, 0.6039], ["N", 0.1648, 0.1657, 0.6011], ["N", 0.3336, 0.499, 0.6005], ["N", 0.4979, 0.8332, 0.6002], ["N", 0.4959, 0.3348, 0.6026], ["N", 0.6661, 0.6651, 0.6004], ["N", 0.835, 0.9981, 0.5985], ["N", 0.6652, 0.1643, 0.6005], ["N", 0.8245, 0.496, 0.6009], ["N", 0.9975, 0.829, 0.5992], ["N", 0.9979, 0.3293, 0.5984], ["Ga", 0.1657, 0.667, 0.5562], ["Ga", 0.3322, 1.0, 0.5589], ["Ga", 0.1668, 0.1663, 0.5578], ["Ga", 0.3344, 0.4996, 0.5575], ["Ga", 0.5004, 0.8342, 0.5573], ["Ga", 0.4992, 0.3339, 0.559], ["Ga", 0.6666, 0.6656, 0.5579], ["Ga", 0.8339, 0.9996, 0.5565], ["Ga", 0.6663, 0.1668, 0.5575], ["Ga", 0.8309, 0.4998, 0.5577], ["Ga", 0.9993, 0.832, 0.5573], ["Ga", 0.0002, 0.3326, 0.5563], ["N", 0.0, 0.5, 0.5435], ["N", 0.1667, 0.8333, 0.5435], ["N", 0.0, 0.0, 0.5435], ["N", 0.1667, 0.3333, 0.5435], ["N", 0.3333, 0.6667, 0.5435], ["N", 0.3333, 0.1667, 0.5435], ["N", 0.5, 0.5, 0.5435], ["N", 0.6667, 0.8333, 0.5435], ["N", 0.5, 0.0, 0.5435], ["N", 0.6667, 0.3333, 0.5435], ["N", 0.8333, 0.6667, 0.5435], ["N", 0.8333, 0.1667, 0.5435], ["Ga", 0.0, 0.5, 0.5007], ["Ga", 0.1667, 0.8333, 0.5007], ["Ga", 0.0, 0.0, 0.5007], ["Ga", 0.1667, 0.3333, 0.5007], ["Ga", 0.3333, 0.6667, 0.5007], ["Ga", 0.3333, 0.1667, 0.5007], ["Ga", 0.5, 0.5, 0.5007], ["Ga", 0.6667, 0.8333, 0.5007], ["Ga", 0.5, 0.0, 0.5007], ["Ga", 0.6667, 0.3333, 0.5007], ["Ga", 0.8333, 0.6667, 0.5007], ["Ga", 0.8333, 0.1667, 0.5007], ["N", 0.1667, 0.6667, 0.4866], ["N", 0.3333, 1.0, 0.4866], ["N", 0.1667, 0.1667, 0.4866], ["N", 0.3333, 0.5, 0.4866], ["N", 0.5, 0.8333, 0.4866], ["N", 0.5, 0.3333, 0.4866], ["N", 0.6667, 0.6667, 0.4866], ["N", 0.8333, 1.0, 0.4866], ["N", 0.6667, 0.1667, 0.4866], ["N", 0.8333, 0.5, 0.4866], ["N", 0.0, 0.8333, 0.4866], ["N", 1.0, 0.3333, 0.4866], ["Ga", 0.1667, 0.6667, 0.4438], ["Ga", 0.3333, 1.0, 0.4438], ["Ga", 0.1667, 0.1667, 0.4438], ["Ga", 0.3333, 0.5, 0.4438], ["Ga", 0.5, 0.8333, 0.4438], ["Ga", 0.5, 0.3333, 0.4438], ["Ga", 0.6667, 0.6667, 0.4438], ["Ga", 0.8333, 1.0, 0.4438], ["Ga", 0.6667, 0.1667, 0.4438], ["Ga", 0.8333, 0.5, 0.4438], ["Ga", 0.0, 0.8333, 0.4438], ["Ga", 1.0, 0.3333, 0.4438], ["N", 0.0, 0.5, 0.4298], ["N", 0.1667, 0.8333, 0.4298], ["N", 0.0, 0.0, 0.4298], ["N", 0.1667, 0.3333, 0.4298], ["N", 0.3333, 0.6667, 0.4298], ["N", 0.3333, 0.1667, 0.4298], ["N", 0.5, 0.5, 0.4298], ["N", 0.6667, 0.8333, 0.4298], ["N", 0.5, 0.0, 0.4298], ["N", 0.6667, 0.3333, 0.4298], ["N", 0.8333, 0.6667, 0.4298], ["N", 0.8333, 0.1667, 0.4298], ["Ga", 0.0, 0.5, 0.3869], ["Ga", 0.1667, 0.8333, 0.3869], ["Ga", 0.0, 0.0, 0.3869], ["Ga", 0.1667, 0.3333, 0.3869], ["Ga", 0.3333, 0.6667, 0.3869], ["Ga", 0.3333, 0.1667, 0.3869], ["Ga", 0.5, 0.5, 0.3869], ["Ga", 0.6667, 0.8333, 0.3869], ["Ga", 0.5, 0.0, 0.3869], ["Ga", 0.6667, 0.3333, 0.3869], ["Ga", 0.8333, 0.6667, 0.3869], ["Ga", 0.8333, 0.1667, 0.3869], ["N", 0.1667, 0.6667, 0.3729], ["N", 0.3333, 1.0, 0.3729], ["N", 0.1667, 0.1667, 0.3729], ["N", 0.3333, 0.5, 0.3729], ["N", 0.5, 0.8333, 0.3729], ["N", 0.5, 0.3333, 0.3729], ["N", 0.6667, 0.6667, 0.3729], ["N", 0.8333, 1.0, 0.3729], ["N", 0.6667, 0.1667, 0.3729], ["N", 0.8333, 0.5, 0.3729], ["N", 0.0, 0.8333, 0.3729], ["N", 1.0, 0.3333, 0.3729], ["H", 0.3333, 1.0, 0.3506], ["H", 0.1667, 0.1667, 0.3506], ["H", 0.3333, 0.5, 0.3506], ["H", 0.5, 0.8333, 0.3506], ["H", 0.6667, 0.6667, 0.3506], ["H", 0.6667, 0.1667, 0.3506], ["H", 0.8333, 0.5, 0.3506], ["H", 0.0, 0.8333, 0.3506], ["H", 1.0, 0.3333, 0.3506], ["Ga", 0.0056, 0.5028, 0.0011], ["Ga", 0.1701, 0.8344, 0.0022], ["Ga", 0.0046, 0.0042, 0.0004], ["Ga", 0.1709, 0.3403, 0.999], ["Ga", 0.3384, 0.671, 0.9968], ["Ga", 0.3346, 0.1695, 0.0012], ["Ga", 0.5035, 0.5013, 0.0006], ["Ga", 0.6709, 0.8398, 0.9968], ["Ga", 0.5025, 0.0037, 0.0016], ["Ga", 0.665, 0.3315, 0.0021], ["Ga", 0.8398, 0.6783, 0.002], ["Ga", 0.8406, 0.1709, 0.0011], ["N", 0.1721, 0.6686, 0.014], ["N", 0.3348, 0.0022, 0.0149], ["N", 0.1691, 0.1723, 0.0132], ["N", 0.3366, 0.5048, 0.0133], ["N", 0.5033, 0.8366, 0.0131], ["N", 0.5008, 0.3336, 0.0157], ["N", 0.6703, 0.6738, 0.0136], ["N", 0.8378, 0.0024, 0.0137], ["N", 0.6724, 0.1687, 0.0146], ["N", 0.835, 0.5039, 0.0125], ["N", 0.0058, 0.84, 0.0156], ["N", 0.0048, 0.3373, 0.0154], ["Ga", 0.1684, 0.6668, 0.0568], ["Ga", 0.3336, 0.0004, 0.0574], ["Ga", 0.1669, 0.1678, 0.0566], ["Ga", 0.3334, 0.5009, 0.0562], ["Ga", 0.5004, 0.8328, 0.0561], ["Ga", 0.4998, 0.3336, 0.0577], ["Ga", 0.6667, 0.6682, 0.0565], ["Ga", 0.8333, 0.9994, 0.0565], ["Ga", 0.6676, 0.1666, 0.0573], ["Ga", 0.8338, 0.5006, 0.0568], ["Ga", 0.0009, 0.8346, 0.0578], ["Ga", 0.001, 0.3336, 0.0573], ["N", 0.0, 0.5, 0.0709], ["N", 0.1667, 0.8333, 0.0709], ["N", 0.0, 0.0, 0.0709], ["N", 0.1667, 0.3333, 0.0709], ["N", 0.3333, 0.6667, 0.0709], ["N", 0.3333, 0.1667, 0.0709], ["N", 0.5, 0.5, 0.0709], ["N", 0.6667, 0.8333, 0.0709], ["N", 0.5, 0.0, 0.0709], ["N", 0.6667, 0.3333, 0.0709], ["N", 0.8333, 0.6667, 0.0709], ["N", 0.8333, 0.1667, 0.0709], ["Ga", 0.0, 0.5, 0.1137], ["Ga", 0.1667, 0.8333, 0.1137], ["Ga", 0.0, 0.0, 0.1137], ["Ga", 0.1667, 0.3333, 0.1137], ["Ga", 0.3333, 0.6667, 0.1137], ["Ga", 0.3333, 0.1667, 0.1137], ["Ga", 0.5, 0.5, 0.1137], ["Ga", 0.6667, 0.8333, 0.1137], ["Ga", 0.5, 0.0, 0.1137], ["Ga", 0.6667, 0.3333, 0.1137], ["Ga", 0.8333, 0.6667, 0.1137], ["Ga", 0.8333, 0.1667, 0.1137], ["N", 0.1667, 0.6667, 0.1278], ["N", 0.3333, 1.0, 0.1278], ["N", 0.1667, 0.1667, 0.1278], ["N", 0.3333, 0.5, 0.1278], ["N", 0.5, 0.8333, 0.1278], ["N", 0.5, 0.3333, 0.1278], ["N", 0.6667, 0.6667, 0.1278], ["N", 0.8333, 1.0, 0.1278], ["N", 0.6667, 0.1667, 0.1278], ["N", 0.8333, 0.5, 0.1278], ["N", 0.0, 0.8333, 0.1278], ["N", 1.0, 0.3333, 0.1278], ["Ga", 0.1667, 0.6667, 0.1706], ["Ga", 0.3333, 1.0, 0.1706], ["Ga", 0.1667, 0.1667, 0.1706], ["Ga", 0.3333, 0.5, 0.1706], ["Ga", 0.5, 0.8333, 0.1706], ["Ga", 0.5, 0.3333, 0.1706], ["Ga", 0.6667, 0.6667, 0.1706], ["Ga", 0.8333, 1.0, 0.1706], ["Ga", 0.6667, 0.1667, 0.1706], ["Ga", 0.8333, 0.5, 0.1706], ["Ga", 0.0, 0.8333, 0.1706], ["Ga", 1.0, 0.3333, 0.1706], ["N", 0.0, 0.5, 0.1846], ["N", 0.1667, 0.8333, 0.1846], ["N", 0.0, 0.0, 0.1846], ["N", 0.1667, 0.3333, 0.1846], ["N", 0.3333, 0.6667, 0.1846], ["N", 0.3333, 0.1667, 0.1846], ["N", 0.5, 0.5, 0.1846], ["N", 0.6667, 0.8333, 0.1846], ["N", 0.5, 0.0, 0.1846], ["N", 0.6667, 0.3333, 0.1846], ["N", 0.8333, 0.6667, 0.1846], ["N", 0.8333, 0.1667, 0.1846], ["Ga", 0.0, 0.5, 0.2275], ["Ga", 0.1667, 0.8333, 0.2275], ["Ga", 0.0, 0.0, 0.2275], ["Ga", 0.1667, 0.3333, 0.2275], ["Ga", 0.3333, 0.6667, 0.2275], ["Ga", 0.3333, 0.1667, 0.2275], ["Ga", 0.5, 0.5, 0.2275], ["Ga", 0.6667, 0.8333, 0.2275], ["Ga", 0.5, 0.0, 0.2275], ["Ga", 0.6667, 0.3333, 0.2275], ["Ga", 0.8333, 0.6667, 0.2275], ["Ga", 0.8333, 0.1667, 0.2275], ["N", 0.1667, 0.6667, 0.2415], ["N", 0.3333, 1.0, 0.2415], ["N", 0.1667, 0.1667, 0.2415], ["N", 0.3333, 0.5, 0.2415], ["N", 0.5, 0.8333, 0.2415], ["N", 0.5, 0.3333, 0.2415], ["N", 0.6667, 0.6667, 0.2415], ["N", 0.8333, 1.0, 0.2415], ["N", 0.6667, 0.1667, 0.2415], ["N", 0.8333, 0.5, 0.2415], ["N", 0.0, 0.8333, 0.2415], ["N", 1.0, 0.3333, 0.2415], ["H", 0.3333, 1.0, 0.2638], ["H", 0.1667, 0.1667, 0.2638], ["H", 0.3333, 0.5, 0.2638], ["H", 0.5, 0.8333, 0.2638], ["H", 0.6667, 0.6667, 0.2638], ["H", 0.6667, 0.1667, 0.2638], ["H", 0.8333, 0.5, 0.2638], ["H", 0.0, 0.8333, 0.2638], ["H", 1.0, 0.3333, 0.2638], ["O", 0.5305, 0.8947, 0.7744], ["O", 0.6842, 0.879, 0.9577], ["O", 0.3332, 0.5948, 0.703], ["Tb", 0.3146, 0.1908, 0.8211], ["Si", 0.6571, 0.7234, 0.8876], ["Tb", 0.4665, 0.0647, 0.8721], ["O", 0.1615, 0.9492, 0.6877], ["O", 0.0916, 0.0388, 0.757], ["Tb", 0.3371, 0.4086, 0.6882], ["O", 0.9781, 0.4535, 0.6497], ["O", 0.791, 0.875, 0.8885], ["O", 0.2315, 0.5486, 0.9028], ["Si", 0.1606, 0.7054, 0.7489], ["Si", 0.7749, 0.7532, 0.7776], ["O", 0.6834, 0.6673, 0.75], ["O", 0.7086, 0.6393, 0.8046], ["O", 0.697, 0.1711, 0.6982], ["Tb", 0.4788, 0.5696, 0.8251], ["O", 0.684, 0.0363, 0.9037], ["O", 0.3475, 0.1615, 0.9608], ["O", 0.9207, 0.7753, 0.8408], ["O", 0.3234, 0.3498, 0.8994], ["O", 0.3114, 0.1974, 0.6582], ["O", 0.9955, 0.5823, 0.7468], ["Tb", 0.7998, 0.0915, 0.8609], ["O", 0.5065, 0.4583, 0.7179], ["O", 0.9775, 0.3299, 0.9127], ["Si", 0.0121, 0.3438, 0.9468], ["Si", 0.0038, 0.8334, 0.6707], ["Si", 0.8857, 0.4411, 0.7653], ["O", 0.5195, 0.0082, 0.6568], ["O", 0.9925, 0.9618, 0.6527], ["O", 0.2473, 0.193, 0.7126], ["Tb", 0.5131, 0.8804, 0.9301], ["O", 0.8859, 0.197, 0.9615], ["O", 0.0385, 0.1286, 0.8953], ["Tb", 0.2329, 0.139, 0.9116], ["Tb", 0.6976, 0.2827, 0.8166], ["Si", 0.9895, 0.3212, 0.662], ["O", 0.1827, 0.852, 0.7633], ["O", 0.476, 0.1768, 0.9139], ["O", 0.0193, 0.987, 0.9587], ["Tb", 0.3589, 0.9123, 0.7986], ["Tb", 0.1579, 0.4152, 0.7954], ["Si", 0.2858, 0.1044, 0.6882], ["O", 0.3481, 0.2219, 0.768], ["O", 0.5094, 0.7245, 0.8916], ["O", 0.091, 0.6504, 0.874], ["O", 0.8679, 0.7146, 0.9607], ["O", 0.8913, 0.5409, 0.916], ["O", 0.5072, 0.543, 0.6578], ["O", 0.1383, 0.8158, 0.9622], ["O", 0.8721, 0.1663, 0.6523], ["Tb", 0.8376, 0.9648, 0.6862], ["Tb", 0.6839, 0.6319, 0.6964], ["O", 0.6333, 0.3056, 0.9613], ["O", 0.1458, 0.3482, 0.6545], ["Tb", 0.7151, 0.5163, 0.9384], ["O", 0.9536, 0.4157, 0.7941], ["O", 0.7226, 0.0758, 0.8144], ["O", 0.1679, 0.9656, 0.8081], ["O", 0.2776, 0.0848, 0.8679], ["Tb", 0.8904, 0.4337, 0.8766], ["Tb", 0.8596, 0.0283, 0.9262], ["O", 0.1782, 0.2731, 0.8258], ["Si", 0.8446, 0.2284, 0.7161], ["Tb", 0.3935, 0.5266, 0.9277], ["Tb", 0.1482, 0.3434, 0.8731], ["Si", 0.5742, 0.1542, 0.6762], ["O", 0.2742, 0.5354, 0.837], ["O", 0.4799, 0.1169, 0.8177], ["O", 0.2497, 0.6609, 0.77], ["O", 0.6299, 0.2889, 0.6554], ["Tb", 0.4884, 0.792, 0.6742], ["Tb", 0.4567, 0.6898, 0.7458], ["O", 0.2998, 0.6806, 0.6495], ["O", 0.6578, 0.638, 0.8577], ["O", 0.9546, 0.3021, 0.8528], ["O", 0.3515, 0.6863, 0.9567], ["Si", 0.0901, 0.9184, 0.7769], ["O", 0.6872, 0.221, 0.8625], ["O", 0.841, 0.6848, 0.656], ["O", 0.6309, 0.6102, 0.9124], ["O", 0.7865, 0.4938, 0.8411], ["O", 0.9071, 0.8151, 0.7003], ["O", 0.8397, 0.3073, 0.7443], ["O", 0.5518, 0.8094, 0.8269], ["O", 0.6794, 0.8589, 0.6516], ["Si", 0.6422, 0.9192, 0.8007], ["O", 0.9812, 0.3521, 0.6967], ["O", 0.4198, 0.5427, 0.7796], ["O", 0.0197, 0.4846, 0.961], ["O", 0.934, 0.7906, 0.7759], ["O", 0.7367, 0.4247, 0.7742], ["Si", 0.2139, 0.1971, 0.7488], ["O", 0.516, 0.4913, 0.9618], ["Tb", 0.319, 0.7035, 0.8665], ["Tb", 0.5417, 0.4337, 0.7667], ["Si", 0.4912, 0.1692, 0.9484], ["O", 0.4977, 0.0331, 0.9611], ["O", 0.504, 0.3873, 0.8161], ["Si", 0.0185, 0.8438, 0.9476], ["O", 0.439, 0.1239, 0.6963], ["O", 0.3107, 0.8677, 0.8429], ["O", 0.3448, 0.8646, 0.9023], ["O", 0.626, 0.7945, 0.7075], ["O", 0.1599, 0.3499, 0.9578], ["O", 0.7585, 0.8852, 0.7866], ["O", 0.876, 0.1058, 0.7202], ["Si", 0.7798, 0.6342, 0.8366], ["Tb", 0.1318, 0.6608, 0.9231], ["O", 0.2269, 0.7539, 0.7172], ["Tb", 0.1123, 0.8529, 0.8626], ["Tb", 0.1439, 0.6139, 0.6821], ["O", 0.0619, 0.8637, 0.9136], ["O", 0.0929, 0.762, 0.6538], ["O", 0.1718, 0.3139, 0.7537]]}, "structure_after_r2scan": {"lattice_angstrom": [[9.567, 5.524, 0.0], [-9.567, 5.524, 0.0], [0.0, 0.0, 45.666]], "sites_fractional": [["Ga", 0.9923, 0.4961, 0.6109], ["Ga", 0.1559, 0.8212, 0.6153], ["Ga", 0.9973, 0.9944, 0.6127], ["Ga", 0.164, 0.3336, 0.6122], ["Ga", 0.3271, 0.6669, 0.6126], ["Ga", 0.3276, 0.1688, 0.6174], ["Ga", 0.5015, 0.5041, 0.6172], ["Ga", 0.6627, 0.8329, 0.6134], ["Ga", 0.5, 0.0014, 0.616], ["Ga", 0.6606, 0.3304, 0.6158], ["Ga", 0.8302, 0.6676, 0.6149], ["Ga", 0.83, 0.1596, 0.6118], ["N", 0.1591, 0.6619, 0.5986], ["N", 0.3275, 0.9978, 0.6041], ["N", 0.1636, 0.1657, 0.6007], ["N", 0.3329, 0.5006, 0.6009], ["N", 0.4953, 0.8354, 0.5999], ["N", 0.4946, 0.3326, 0.6019], ["N", 0.6634, 0.6665, 0.6003], ["N", 0.8322, 0.9963, 0.5991], ["N", 0.6647, 0.1658, 0.6007], ["N", 0.8246, 0.4969, 0.6007], ["N", 0.998, 0.8298, 0.5989], ["N", 0.9959, 0.3293, 0.5984], ["Ga", 0.166, 0.6668, 0.5567], ["Ga", 0.3323, 0.9998, 0.5592], ["Ga", 0.1668, 0.1663, 0.5577], ["Ga", 0.3345, 0.5005, 0.5579], ["Ga", 0.4998, 0.8343, 0.5575], ["Ga", 0.499, 0.3336, 0.5588], ["Ga", 0.6662, 0.6663, 0.558], ["Ga", 0.8334, 0.9991, 0.5569], ["Ga", 0.666, 0.1668, 0.5578], ["Ga", 0.8311, 0.4998, 0.5578], ["Ga", 0.9997, 0.8323, 0.5572], ["Ga", 0.9998, 0.3328, 0.5564], ["N", 0.0, 0.5, 0.5435], ["N", 0.1667, 0.8333, 0.5435], ["N", 0.0, 0.0, 0.5435], ["N", 0.1667, 0.3333, 0.5435], ["N", 0.3333, 0.6667, 0.5435], ["N", 0.3333, 0.1667, 0.5435], ["N", 0.5, 0.5, 0.5435], ["N", 0.6667, 0.8333, 0.5435], ["N", 0.5, 0.0, 0.5435], ["N", 0.6667, 0.3333, 0.5435], ["N", 0.8333, 0.6667, 0.5435], ["N", 0.8333, 0.1667, 0.5435], ["Ga", 0.0, 0.5, 0.5007], ["Ga", 0.1667, 0.8333, 0.5007], ["Ga", 0.0, 0.0, 0.5007], ["Ga", 0.1667, 0.3333, 0.5007], ["Ga", 0.3333, 0.6667, 0.5007], ["Ga", 0.3333, 0.1667, 0.5007], ["Ga", 0.5, 0.5, 0.5007], ["Ga", 0.6667, 0.8333, 0.5007], ["Ga", 0.5, 0.0, 0.5007], ["Ga", 0.6667, 0.3333, 0.5007], ["Ga", 0.8333, 0.6667, 0.5007], ["Ga", 0.8333, 0.1667, 0.5007], ["N", 0.1667, 0.6667, 0.4866], ["N", 0.3333, 1.0, 0.4866], ["N", 0.1667, 0.1667, 0.4866], ["N", 0.3333, 0.5, 0.4866], ["N", 0.5, 0.8333, 0.4866], ["N", 0.5, 0.3333, 0.4866], ["N", 0.6667, 0.6667, 0.4866], ["N", 0.8333, 1.0, 0.4866], ["N", 0.6667, 0.1667, 0.4866], ["N", 0.8333, 0.5, 0.4866], ["N", 0.0, 0.8333, 0.4866], ["N", 1.0, 0.3333, 0.4866], ["Ga", 0.1667, 0.6667, 0.4438], ["Ga", 0.3333, 1.0, 0.4438], ["Ga", 0.1667, 0.1667, 0.4438], ["Ga", 0.3333, 0.5, 0.4438], ["Ga", 0.5, 0.8333, 0.4438], ["Ga", 0.5, 0.3333, 0.4438], ["Ga", 0.6667, 0.6667, 0.4438], ["Ga", 0.8333, 1.0, 0.4438], ["Ga", 0.6667, 0.1667, 0.4438], ["Ga", 0.8333, 0.5, 0.4438], ["Ga", 0.0, 0.8333, 0.4438], ["Ga", 1.0, 0.3333, 0.4438], ["N", 0.0, 0.5, 0.4298], ["N", 0.1667, 0.8333, 0.4298], ["N", 0.0, 0.0, 0.4298], ["N", 0.1667, 0.3333, 0.4298], ["N", 0.3333, 0.6667, 0.4298], ["N", 0.3333, 0.1667, 0.4298], ["N", 0.5, 0.5, 0.4298], ["N", 0.6667, 0.8333, 0.4298], ["N", 0.5, 0.0, 0.4298], ["N", 0.6667, 0.3333, 0.4298], ["N", 0.8333, 0.6667, 0.4298], ["N", 0.8333, 0.1667, 0.4298], ["Ga", 0.0, 0.5, 0.3869], ["Ga", 0.1667, 0.8333, 0.3869], ["Ga", 0.0, 0.0, 0.3869], ["Ga", 0.1667, 0.3333, 0.3869], ["Ga", 0.3333, 0.6667, 0.3869], ["Ga", 0.3333, 0.1667, 0.3869], ["Ga", 0.5, 0.5, 0.3869], ["Ga", 0.6667, 0.8333, 0.3869], ["Ga", 0.5, 0.0, 0.3869], ["Ga", 0.6667, 0.3333, 0.3869], ["Ga", 0.8333, 0.6667, 0.3869], ["Ga", 0.8333, 0.1667, 0.3869], ["N", 0.1667, 0.6667, 0.3729], ["N", 0.3333, 1.0, 0.3729], ["N", 0.1667, 0.1667, 0.3729], ["N", 0.3333, 0.5, 0.3729], ["N", 0.5, 0.8333, 0.3729], ["N", 0.5, 0.3333, 0.3729], ["N", 0.6667, 0.6667, 0.3729], ["N", 0.8333, 1.0, 0.3729], ["N", 0.6667, 0.1667, 0.3729], ["N", 0.8333, 0.5, 0.3729], ["N", 0.0, 0.8333, 0.3729], ["N", 1.0, 0.3333, 0.3729], ["H", 0.3333, 1.0, 0.3506], ["H", 0.1667, 0.1667, 0.3506], ["H", 0.3333, 0.5, 0.3506], ["H", 0.5, 0.8333, 0.3506], ["H", 0.6667, 0.6667, 0.3506], ["H", 0.6667, 0.1667, 0.3506], ["H", 0.8333, 0.5, 0.3506], ["H", 0.0, 0.8333, 0.3506], ["H", 1.0, 0.3333, 0.3506], ["Ga", 0.0047, 0.4977, 0.0005], ["Ga", 0.1692, 0.8311, 0.002], ["Ga", 0.0033, 0.9999, 0.9997], ["Ga", 0.1704, 0.336, 0.9995], ["Ga", 0.3378, 0.6667, 0.9971], ["Ga", 0.3357, 0.1661, 0.0012], ["Ga", 0.5036, 0.4978, 0.0004], ["Ga", 0.6716, 0.8379, 0.996], ["Ga", 0.5024, 0.9995, 0.0022], ["Ga", 0.6652, 0.3282, 0.0023], ["Ga", 0.8381, 0.6727, 0.0017], ["Ga", 0.8393, 0.1663, 0.002], ["N", 0.1706, 0.6646, 0.0138], ["N", 0.3344, 0.9984, 0.015], ["N", 0.169, 0.1677, 0.013], ["N", 0.3366, 0.501, 0.0134], ["N", 0.5035, 0.8329, 0.0131], ["N", 0.5012, 0.3304, 0.0158], ["N", 0.6702, 0.6711, 0.0132], ["N", 0.8376, 0.9982, 0.0139], ["N", 0.6716, 0.1653, 0.015], ["N", 0.8353, 0.5002, 0.0126], ["N", 0.0042, 0.8359, 0.0154], ["N", 0.0048, 0.3342, 0.0156], ["Ga", 0.1681, 0.6661, 0.0565], ["Ga", 0.3334, 0.9999, 0.0574], ["Ga", 0.1666, 0.1671, 0.0564], ["Ga", 0.3335, 0.5005, 0.0562], ["Ga", 0.5006, 0.8322, 0.056], ["Ga", 0.4997, 0.3333, 0.0576], ["Ga", 0.6667, 0.6682, 0.0562], ["Ga", 0.8332, 0.9985, 0.0565], ["Ga", 0.6674, 0.1663, 0.0575], ["Ga", 0.834, 0.5002, 0.0566], ["Ga", 0.0006, 0.8342, 0.0575], ["Ga", 0.0011, 0.3336, 0.0574], ["N", 0.0, 0.5, 0.0709], ["N", 0.1667, 0.8333, 0.0709], ["N", 0.0, 0.0, 0.0709], ["N", 0.1667, 0.3333, 0.0709], ["N", 0.3333, 0.6667, 0.0709], ["N", 0.3333, 0.1667, 0.0709], ["N", 0.5, 0.5, 0.0709], ["N", 0.6667, 0.8333, 0.0709], ["N", 0.5, 0.0, 0.0709], ["N", 0.6667, 0.3333, 0.0709], ["N", 0.8333, 0.6667, 0.0709], ["N", 0.8333, 0.1667, 0.0709], ["Ga", 0.0, 0.5, 0.1137], ["Ga", 0.1667, 0.8333, 0.1137], ["Ga", 0.0, 0.0, 0.1137], ["Ga", 0.1667, 0.3333, 0.1137], ["Ga", 0.3333, 0.6667, 0.1137], ["Ga", 0.3333, 0.1667, 0.1137], ["Ga", 0.5, 0.5, 0.1137], ["Ga", 0.6667, 0.8333, 0.1137], ["Ga", 0.5, 0.0, 0.1137], ["Ga", 0.6667, 0.3333, 0.1137], ["Ga", 0.8333, 0.6667, 0.1137], ["Ga", 0.8333, 0.1667, 0.1137], ["N", 0.1667, 0.6667, 0.1278], ["N", 0.3333, 1.0, 0.1278], ["N", 0.1667, 0.1667, 0.1278], ["N", 0.3333, 0.5, 0.1278], ["N", 0.5, 0.8333, 0.1278], ["N", 0.5, 0.3333, 0.1278], ["N", 0.6667, 0.6667, 0.1278], ["N", 0.8333, 1.0, 0.1278], ["N", 0.6667, 0.1667, 0.1278], ["N", 0.8333, 0.5, 0.1278], ["N", 0.0, 0.8333, 0.1278], ["N", 1.0, 0.3333, 0.1278], ["Ga", 0.1667, 0.6667, 0.1706], ["Ga", 0.3333, 1.0, 0.1706], ["Ga", 0.1667, 0.1667, 0.1706], ["Ga", 0.3333, 0.5, 0.1706], ["Ga", 0.5, 0.8333, 0.1706], ["Ga", 0.5, 0.3333, 0.1706], ["Ga", 0.6667, 0.6667, 0.1706], ["Ga", 0.8333, 1.0, 0.1706], ["Ga", 0.6667, 0.1667, 0.1706], ["Ga", 0.8333, 0.5, 0.1706], ["Ga", 0.0, 0.8333, 0.1706], ["Ga", 1.0, 0.3333, 0.1706], ["N", 0.0, 0.5, 0.1846], ["N", 0.1667, 0.8333, 0.1846], ["N", 0.0, 0.0, 0.1846], ["N", 0.1667, 0.3333, 0.1846], ["N", 0.3333, 0.6667, 0.1846], ["N", 0.3333, 0.1667, 0.1846], ["N", 0.5, 0.5, 0.1846], ["N", 0.6667, 0.8333, 0.1846], ["N", 0.5, 0.0, 0.1846], ["N", 0.6667, 0.3333, 0.1846], ["N", 0.8333, 0.6667, 0.1846], ["N", 0.8333, 0.1667, 0.1846], ["Ga", 0.0, 0.5, 0.2275], ["Ga", 0.1667, 0.8333, 0.2275], ["Ga", 0.0, 0.0, 0.2275], ["Ga", 0.1667, 0.3333, 0.2275], ["Ga", 0.3333, 0.6667, 0.2275], ["Ga", 0.3333, 0.1667, 0.2275], ["Ga", 0.5, 0.5, 0.2275], ["Ga", 0.6667, 0.8333, 0.2275], ["Ga", 0.5, 0.0, 0.2275], ["Ga", 0.6667, 0.3333, 0.2275], ["Ga", 0.8333, 0.6667, 0.2275], ["Ga", 0.8333, 0.1667, 0.2275], ["N", 0.1667, 0.6667, 0.2415], ["N", 0.3333, 1.0, 0.2415], ["N", 0.1667, 0.1667, 0.2415], ["N", 0.3333, 0.5, 0.2415], ["N", 0.5, 0.8333, 0.2415], ["N", 0.5, 0.3333, 0.2415], ["N", 0.6667, 0.6667, 0.2415], ["N", 0.8333, 1.0, 0.2415], ["N", 0.6667, 0.1667, 0.2415], ["N", 0.8333, 0.5, 0.2415], ["N", 0.0, 0.8333, 0.2415], ["N", 1.0, 0.3333, 0.2415], ["H", 0.3333, 1.0, 0.2638], ["H", 0.1667, 0.1667, 0.2638], ["H", 0.3333, 0.5, 0.2638], ["H", 0.5, 0.8333, 0.2638], ["H", 0.6667, 0.6667, 0.2638], ["H", 0.6667, 0.1667, 0.2638], ["H", 0.8333, 0.5, 0.2638], ["H", 0.0, 0.8333, 0.2638], ["H", 1.0, 0.3333, 0.2638], ["O", 0.551, 0.8743, 0.7698], ["O", 0.6843, 0.8766, 0.9568], ["O", 0.3223, 0.5886, 0.7022], ["Tb", 0.3182, 0.1679, 0.8198], ["Si", 0.6472, 0.716, 0.8864], ["Tb", 0.4679, 0.0452, 0.8713], ["O", 0.1642, 0.9478, 0.6869], ["O", 0.0982, 0.0114, 0.7552], ["Tb", 0.3309, 0.4052, 0.6867], ["O", 0.9776, 0.4535, 0.6505], ["O", 0.7736, 0.8724, 0.8846], ["O", 0.208, 0.5167, 0.9033], ["Si", 0.1825, 0.7114, 0.7474], ["Si", 0.7803, 0.7419, 0.7784], ["O", 0.685, 0.6624, 0.7506], ["O", 0.7017, 0.6278, 0.8052], ["O", 0.7016, 0.2028, 0.7007], ["Tb", 0.4601, 0.5237, 0.8254], ["O", 0.6611, 0.0221, 0.8996], ["O", 0.3528, 0.153, 0.961], ["O", 0.9073, 0.7638, 0.8431], ["O", 0.3265, 0.3338, 0.9034], ["O", 0.307, 0.1943, 0.6576], ["O", 0.0186, 0.5858, 0.7409], ["Tb", 0.773, 0.0627, 0.8533], ["O", 0.4947, 0.4697, 0.7189], ["O", 0.9642, 0.2865, 0.9137], ["Si", 0.0073, 0.3281, 0.9474], ["Si", 0.0047, 0.8343, 0.6703], ["Si", 0.9081, 0.4553, 0.7638], ["O", 0.5262, 0.027, 0.6576], ["O", 0.9933, 0.9632, 0.6525], ["O", 0.2413, 0.1899, 0.7124], ["Tb", 0.5038, 0.8688, 0.9297], ["O", 0.881, 0.185, 0.9628], ["O", 0.047, 0.1014, 0.8976], ["Tb", 0.2418, 0.1196, 0.9135], ["Tb", 0.6751, 0.2712, 0.8123], ["Si", 0.9868, 0.3186, 0.662], ["O", 0.1939, 0.8346, 0.7695], ["O", 0.4837, 0.1635, 0.9142], ["O", 0.0134, 0.9757, 0.9584], ["Tb", 0.3765, 0.8464, 0.8027], ["Tb", 0.1708, 0.4275, 0.7932], ["Si", 0.284, 0.105, 0.688], ["O", 0.3474, 0.21, 0.7671], ["O", 0.493, 0.7037, 0.8906], ["O", 0.0775, 0.634, 0.8732], ["O", 0.8658, 0.6977, 0.9603], ["O", 0.879, 0.5067, 0.914], ["O", 0.5084, 0.5233, 0.6572], ["O", 0.1363, 0.8111, 0.9621], ["O", 0.8656, 0.1651, 0.6525], ["Tb", 0.8282, 0.9546, 0.685], ["Tb", 0.6824, 0.622, 0.6938], ["O", 0.6363, 0.2987, 0.9617], ["O", 0.1415, 0.3444, 0.6535], ["Tb", 0.7111, 0.5041, 0.9362], ["O", 0.9884, 0.4611, 0.7933], ["O", 0.7525, 0.1036, 0.8031], ["O", 0.1384, 0.9551, 0.8111], ["O", 0.2835, 0.0776, 0.8681], ["Tb", 0.8872, 0.4119, 0.873], ["Tb", 0.8513, 0.0312, 0.9228], ["O", 0.2527, 0.3305, 0.8319], ["Si", 0.8461, 0.2305, 0.7171], ["Tb", 0.3905, 0.5183, 0.9286], ["Tb", 0.1391, 0.3073, 0.8777], ["Si", 0.5792, 0.1725, 0.677], ["O", 0.3093, 0.6052, 0.8244], ["O", 0.4681, 0.0792, 0.8159], ["O", 0.2656, 0.6492, 0.7655], ["O", 0.6339, 0.3054, 0.6557], ["Tb", 0.4765, 0.8142, 0.6803], ["Tb", 0.4689, 0.6642, 0.7438], ["O", 0.3058, 0.692, 0.6512], ["O", 0.6429, 0.6192, 0.858], ["O", 0.9583, 0.2724, 0.8521], ["O", 0.3477, 0.6747, 0.9571], ["Si", 0.0901, 0.898, 0.7786], ["O", 0.6852, 0.2061, 0.8572], ["O", 0.8375, 0.6902, 0.6544], ["O", 0.637, 0.6193, 0.9135], ["O", 0.7794, 0.4816, 0.8411], ["O", 0.9073, 0.8098, 0.6998], ["O", 0.8725, 0.3116, 0.747], ["O", 0.5899, 0.8686, 0.8259], ["O", 0.6555, 0.8606, 0.6521], ["Si", 0.6745, 0.9396, 0.7946], ["O", 0.9858, 0.3448, 0.697], ["O", 0.4187, 0.5149, 0.7793], ["O", 0.0131, 0.4709, 0.9602], ["O", 0.9352, 0.7643, 0.7759], ["O", 0.7534, 0.4314, 0.7698], ["Si", 0.2079, 0.1772, 0.7491], ["O", 0.5146, 0.4813, 0.9619], ["Tb", 0.296, 0.6768, 0.8675], ["Tb", 0.5447, 0.4194, 0.7641], ["Si", 0.4971, 0.161, 0.9488], ["O", 0.501, 0.0244, 0.9617], ["O", 0.5206, 0.3567, 0.8128], ["Si", 0.0122, 0.8332, 0.9476], ["O", 0.4411, 0.136, 0.6967], ["O", 0.3038, 0.8535, 0.8455], ["O", 0.327, 0.8428, 0.9037], ["O", 0.6245, 0.7802, 0.7055], ["O", 0.1572, 0.3413, 0.9585], ["O", 0.7862, 0.887, 0.7871], ["O", 0.847, 0.0894, 0.7191], ["Si", 0.7714, 0.6216, 0.8374], ["Tb", 0.1161, 0.6476, 0.9227], ["O", 0.2543, 0.7778, 0.7164], ["Tb", 0.1074, 0.8458, 0.8618], ["Tb", 0.1403, 0.6115, 0.6845], ["O", 0.0481, 0.8375, 0.9134], ["O", 0.0881, 0.7575, 0.6536], ["O", 0.1533, 0.2814, 0.7574]]}, "definitions": "The barrier for holes is the channel's valence edge less the insulator's, and that for electrons is the insulator's conduction edge less the channel's. By our own rule, the glass's valence edge passes over one filled level for every 20 anions, which in oxides usually puts it 0.2 to 0.7 eV under the highest, and with nitrogen can put it further. Its conduction edge passes over up to as many empty levels that are spread over fewer than ten atoms.", "run_times": ["r²SCAN and HSE06 on the channel's crystal in our DFT code (4 atoms): 11 s on 16 vCPUs (Intel Xeon).", "melt, quench and vibrations of the glass with PET-MAD, 6 runs (108 atoms): 1,714 to 2,424 s each on 4 vCPUs (AMD EPYC).", "r²SCAN relaxation of the glass in our DFT code, 6 runs (108 atoms): 284 to 584 s each on 16 vCPUs (Intel Xeon).", "levels of the glass in our DFT code, once with HSE06 and twice with dielectric-dependent PBE0, 6 runs (108 atoms): 328 to 396 s each on 16 vCPUs (Intel Xeon).", "melt and quench of the insulator on the channel with PET-MAD, 10 runs (285 atoms): 568 to 1,985 s each on 16 vCPUs (AMD EPYC, Intel Xeon).", "r²SCAN relaxation of the stack in our DFT code, 10 runs (375 atoms): 320 to 768 s each on 16 vCPUs (AMD EPYC, Intel Xeon)."]}